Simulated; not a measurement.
{"formula": "CsInTe2", "space_group": "C2/c", "property": "relaxed structure and ground state", "method": {"name": "vdW-DF2", "program": "VASP 6.6.1", "in_general": "The crystal is relaxed with density functional theory in VASP, a plane-wave PAW code, using vdW-DF2, a nonlocal van der Waals functional, with spin. DFT starts from a learned potential's guess (PET-MAD or PET-OMat) where that lies near the starting structure, and from the starting structure too where the guess goes far. A few collinear magnetic orders are tried wherever a moment survives, and the relaxation keeps the starting symmetry unless such an order lowers it. All this is at 0 K, for perfectly ordered crystals, without zero-point energy, spin–orbit coupling or a Hubbard U. VASP gives the energies, forces and stresses, and our own optimiser moves the atoms and the cell, with the stress corrected for the finite cutoff.", "caveats": ["Spin–orbit coupling, which is left out, may narrow this gap. In our tests on 257 tellurides, pooled over methods from PBE and r²SCAN to hybrids and G₀W₀, it took 0.2 eV off the gap in the median, and up to 0.6."]}, "structure": {"cell": {"a": 12.937, "b": 12.936, "c": 18.683, "beta": 99.86}, "sites": [["Cs", "8f", 0.0346, 0.1864, 0.3952], ["Cs", "8f", 0.2169, 0.4358, 0.1137], ["In", "8f", 0.1024, 0.188, 0.6627], ["In", "8f", 0.1465, 0.4374, 0.8355], ["Te", "4e", 0, 0.4215, 0.25], ["Te", "4e", 0, 0.9522, 0.25], ["Te", "8f", 0.0481, 0.3126, 0.9342], ["Te", "8f", 0.2035, 0.0607, 0.5655], ["Te", "8f", 0.2351, 0.1871, 0.2515]], "relaxed_in": "vdW-DF2", "starting_structure": "a measured one from the Crystallography Open Database", "before_relaxation": {"space_group": "C2/c", "cell": {"a": 12.355, "b": 12.362, "c": 18.105, "beta": 99.89}, "sites": [["Cs", "8f", 0.0361, 0.1874, 0.3966], ["Cs", "8f", 0.2154, 0.4372, 0.1108], ["In", "8f", 0.1031, 0.1877, 0.6654], ["In", "8f", 0.1458, 0.4369, 0.8336], ["Te", "4e", 0, 0.4222, 0.25], ["Te", "4e", 0, 0.9527, 0.25], ["Te", "8f", 0.0461, 0.3127, 0.9304], ["Te", "8f", 0.2049, 0.0614, 0.5698], ["Te", "8f", 0.235, 0.1878, 0.2507]]}}, "values": {"volume_Å3_per_atom": 48.13, "density_g_per_cm3": 4.34, "formation_energy_eV_per_atom": -0.793, "band_gap_eV": 0.94, "least_direct_gap_eV": 0.94, "magnetic_order": "none"}, "measured": ["Measured at an unlisted temperature: a = 12.355 Å, b = 12.362 Å, c = 18.105 Å and β = 99.89° (Lin et al., Inorganic Chemistry, 2013; COD 4336326). The relaxed volume is 13.1% larger. In the measured cell, the relaxed fractional coordinates put every atom within 0.08 Å of its measured place."], "notes_on_the_results": {"notes": ["Relaxed CsInTe₂: space group C2/c, 32 atoms in the primitive cell, 48.13 Å³ per atom, 4.34 g/cm³", "Neighbours: Cs1 has 8 Te (6 at 3.89 to 4.05 and 2 at 4.59 to 4.68 Å) and 2 Cs at 4.57 and 4.59 Å. Cs2 has 8 Te (6 at 4.01 to 4.10 and 2 at 4.62 to 4.70 Å), 2 Cs at 4.57 and 4.59 Å and 2 In at 4.69 and 4.70 Å. In1 and In2 have 4 Te at 2.90 to 2.92 Å [InTe₄ tetrahedron, angles 103 to 113°]. Te1, Te2 and Te5 have 2 In at 2.90 to 2.91 Å (102 to 103° apart) and 4 Cs at 4.04 to 4.10 Å. Te3 and Te4 have 2 In at 2.90 to 2.92 Å (103 to 104° apart) and 4 Cs (2 at 3.89 to 4.01 and 2 at 4.59 to 4.70 Å).", "Formation energy: −0.793 eV per atom, from bcc Cs (space group Im-3m), tetragonal In (space group I4/mmm) and trigonal Te (space group P3_121).", "Magnetism: no moments survive from a start with parallel spins.", "Band gap (vdW-DF2): 0.94 eV, direct, at Γ. Spin–orbit coupling, which is left out, may narrow this gap. In our tests on 257 tellurides, pooled over methods from PBE and r²SCAN to hybrids and G₀W₀, it took 0.2 eV off the gap in the median, and up to 0.6."]}, "run_times": {"this_calculation": ["The learned potential PET-MAD, first guess at the structure, which DFT may not use (32 atoms): 13 s on 4 vCPUs (AMD EPYC).", "VASP, vdW-DF2 single point (32 atoms, 4 k-points, spin-polarised, light settings): 4.6 min on 32 vCPUs (AMD EPYC).", "The learned potential PET-OMat, finite-difference Hessian to precondition DFT's relaxation, 2 runs (32 atoms): 9 s each on 4 vCPUs (Intel Xeon).", "VASP, vdW-DF2 relaxation, 2 runs (32 atoms, 5 steps): 22 min (9 k-points) and 36 min (16 k-points) on 32 vCPUs (AMD EPYC).", "VASP, vdW-DF2 single point with band energies (32 atoms, 16 k-points, bands at 62 k-points): 31 min on 32 vCPUs (AMD EPYC).", "Together these used 50 vCPU-hours."]}}